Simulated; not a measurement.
{"material": "C2/m CoGe(001) on Pnnm PtGe₂(010)", "family": "joints between two conductors", "design": {"substrate": "PtGe2", "film": "CoGe", "fit": 1}, "method": "One abrupt interface between two stoichiometric slabs in vacuum, at 0 K, with the film strained to the substrate. Indices are on the axes of each space group's standard setting. Each crystal was relaxed beforehand in r²SCAN+rVV10 in VASP. The learned potential PET-MAD ranked its faces and endings, and with D3 chose the arrangement, and but for magnetic metals and some other magnets set the film's thinning and inner displacements and each slab's far face, which DFT holds as they are. r²SCAN+rVV10 in our DFT code (PAW, 480 eV, dipole correction) relaxed up to 6 Å on each side of the interface, and the same atoms of each slab alone, for up to three pairs of endings. The values are those of the pair with the highest work of separation less the cost of its two cuts, which is the potential's less what the bare slabs gain in DFT. That pair's bare film is then compared, by its shape, with a table, made once beforehand, of the substrates that this library's calculations relaxed for the same cut of its face. Here the most like of them lies clearly above the lowest in a cell that tiles this one, of those with no more paired anions. So the film is also started from that lowest slab, strained to fit, and relaxed and run in the same way as the search's. It ends 0.42 J/m² lower, so the work of separation, the film's bare levels and the contact potential are that film's.", "check_against_measurements": {"summary": "The works were compared with published values for 30 pairs. The 6 pairs of solid elements, whose values rest on estimated surface energies, were 0.27 J/m² off (root mean square), but the 24 of a metal on a carbide, nitride or boride, mostly measured as liquid drops and then raised by 28% (the median by which the solid metals' calculated surface energies exceed their liquids' measured surface tensions), were 1.3 J/m² too high on average, and their differences hardly beat predicting none (1.15 against 1.26 J/m²). The work functions of 41 faces, nearly all of elements, were 0.31 eV off, and 0.11 eV too low on average. Works between other compounds, and the distance, are unchecked. About a fifth of the library was added after this comparison: most of its magnets, ordered alloys and semimetals, every crystal of over 24 atoms, and those with Pr, Nd or a noble gas.", "properties": {"work of separation": {"bar": "missed, with an error in a change of 1.18 J/m², against a bar of 0.45 and 1.44 for predicting no change", "least_change_taken_as_resolved": "1.45 J/m²"}, "contact potential": {"bar": "missed, with an error in a change of 0.41 eV, against a bar of 0.30 and 0.82 for predicting no change", "least_change_taken_as_resolved": "0.45 eV"}}}, "warnings": ["Nothing tests how far the two crystals would react in time, or whether this interface could be grown. Other faces, endings or oxygen contents can give very different values."], "caution": "Some of these results are doubtful; see the notes after them.", "substrate": {"formula": "PtGe2", "space_group": "Pnnm", "lattice_lengths_A": [5.759, 6.216, 2.939], "face": "(010)", "cells_in_the_ending": 1, "outer_planes_before_relaxing": "Ge, Pt at 0.8 Å, Ge at 1.6 Å", "on_the_relaxed_bare_face": "each element's outermost atom lies at a depth of 0.0 Å for Ge and 1.0 Å for Pt", "bare_work_function_eV": 4.65}, "film": {"formula": "CoGe", "space_group": "C2/m", "lattice_lengths_A": [11.555, 3.704, 4.861], "face": "(001)", "cells_in_the_ending": 1, "outer_planes_before_relaxing": "Co, Ge at 0.9 Å, CoGe at 1.5 Å, Co at 2.4 Å", "on_the_relaxed_bare_face": "each element's outermost atom lies at a depth of 0.0 Å for Co and 0.7 Å for Ge", "note": "The lattice lengths are the unstrained crystal's, and the bare levels the strained film's.", "bare_work_function_eV": 4.32}, "fit": "3 cells of CoGe(001) on 4 of PtGe₂(010), with [130] along [102], in 67.7 Å² and 120 atoms; the film is strained by +3.6% and +1.7% in the plane and −1.4% along its normal", "values": {"work_of_separation_J_per_m2": 2.55, "shortest_distance_across_A": 2.22, "contact_potential_eV": -0.33}, "standard_errors": {}, "definitions": {"work_of_separation_J_per_m2": "The energy to part the interface into two relaxed slabs, with the film still strained.", "shortest_distance_across_A": "The shortest distance between an atom of the substrate and one of the film.", "contact_potential_eV": "The film's work function less the substrate's, on the bare faces that join."}, "search": ["the learned potential PET-MAD, with D3's dispersion, relaxed 40 placings of 3 pairs of endings, and has a work of separation of 3.00 J/m² for this one, against its own bare slabs", "PtGe₂ ends, before relaxing and in one cell of its face, in Ge, Pt at 0.8 Å, Ge at 1.6 Å", "CoGe ends, before relaxing and in one cell of its face, in Co, Ge at 0.9 Å, CoGe at 1.5 Å, Co at 2.4 Å"], "other_endings": ["with CoGe ending in Ge, CoGe at 0.6 Å, Co at 1.5 Å, CoGe at 2.5 Å, the search's own cells rank 1.18 J/m² behind in the same DFT, and that pair was taken no further", "with CoGe ending in CoGe, Ge at 0.7 Å, Co at 1.6 Å, Ge at 2.4 Å, the search's own cells rank 1.20 J/m² behind in the same DFT, and that pair was taken no further"], "bonding": "shortest distance across 2.22 Å (Co–Ge, the film's atom first); contacts within 1.17 times their covalent radii and 0.7 Å of both atoms' shortest: Co–Ge 14.8 per nm² at 2.22–2.75 Å, Co–Pt 5.9 per nm² at 2.49–2.77 Å, Ge–Pt 3.0 per nm² at 2.59–2.78 Å, Ge–Ge 5.9 per nm² at 2.63–2.78 Å", "structure": {"cell_A": [[5.877, 5.759, 0.0], [-5.877, 5.759, 0.0], [0.0, 0.0, 38.4]], "symbols": "Ge Pt Ge Ge Pt Ge Ge Pt Ge Ge Pt Ge Ge Pt Ge Ge Pt Ge Ge Pt Ge Ge Pt Ge Ge Pt Ge Ge Pt Ge Ge Pt Ge Ge Pt Ge Ge Pt Ge Ge Pt Ge Ge Pt Ge Ge Pt Ge Ge Ge Co Co Co Ge Ge Co Ge Ge Co Co Co Ge Ge Co Ge Ge Co Co Co Ge Ge Co Ge Ge Co Co Co Ge Ge Co Ge Ge Co Co Co Ge Ge Co Ge Ge Co Co Co Ge Ge Co Ge Ge Co Co Co Ge Ge Co Ge Ge Co Co Co Ge Ge Co Ge Ge Co Co Co Ge Ge Co", "substrate_atoms": 48, "positions_from_the_learned_potential_A": [[2.94, 4.78, 6.65], [-1.47, 8.68, 7.52], [-2.93, 6.75, 8.21], [-1.46, 9.6, 9.79], [-2.94, 5.77, 10.54], [-1.47, 7.65, 11.35], [2.89, 4.76, 12.83], [-1.44, 8.66, 13.6], [-2.87, 6.74, 14.38], [-1.52, 9.62, 15.84], [-2.36, 5.79, 16.59], [-1.63, 8.03, 17.69], [0.0, 4.78, 6.65], [1.47, 2.92, 7.52], [0.01, 0.99, 8.21], [1.47, 3.84, 9.79], [0.0, 0.01, 10.54], [1.47, 1.9, 11.35], [-0.01, 4.81, 12.91], [1.43, 2.85, 13.72], [-0.03, 0.93, 14.48], [1.19, 3.86, 16.12], [5.65, 5.72, 16.77], [-4.27, 7.16, 17.44], [0.0, 10.54, 6.65], [1.47, 8.68, 7.52], [0.01, 6.75, 8.21], [1.47, 9.6, 9.79], [0.0, 5.77, 10.54], [1.47, 7.65, 11.35], [-0.02, 10.58, 12.83], [1.5, 8.7, 13.62], [0.01, 6.75, 14.51], [-4.23, 4.37, 15.72], [0.26, 6.38, 16.94], [1.49, 8.49, 17.48], [-2.94, 4.78, 6.65], [-1.47, 2.92, 7.52], [2.95, 6.75, 8.21], [-1.46, 3.84, 9.79], [2.94, 5.77, 10.54], [-1.47, 1.9, 11.35], [-2.86, 4.79, 12.82], [-1.48, 2.82, 13.68], [2.9, 6.67, 14.41], [-1.32, 3.62, 16.1], [2.84, 5.57, 16.59], [-1.62, 1.71, 17.82], [-4.0, 4.96, 31.75], [4.52, 6.88, 31.12], [3.16, 4.96, 30.99], [-0.11, 10.72, 30.5], [2.34, 6.88, 29.42], [0.92, 1.12, 29.42], [3.86, 4.96, 28.78], [0.29, 10.72, 28.03], [2.64, 6.87, 27.09], [-0.23, 1.12, 26.65], [4.19, 4.95, 26.44], [0.75, 10.71, 25.62], [3.17, 6.89, 24.8], [-4.15, 6.87, 24.59], [4.71, 4.95, 24.11], [-4.74, 4.98, 23.23], [3.51, 6.91, 22.48], [0.48, 1.13, 21.77], [4.94, 4.88, 21.66], [-4.36, 4.94, 20.87], [4.14, 7.05, 20.22], [2.88, 4.95, 20.05], [-0.32, 10.46, 19.31], [-4.05, 4.9, 18.43], [1.88, 3.04, 31.75], [-1.36, 4.96, 31.12], [-2.72, 3.04, 30.99], [-0.11, 3.04, 30.5], [-3.54, 4.96, 29.42], [0.92, 4.96, 29.42], [-2.02, 3.04, 28.78], [0.29, 3.04, 28.03], [-3.24, 4.95, 27.09], [-0.23, 4.96, 26.65], [-1.68, 3.03, 26.44], [0.75, 3.03, 25.62], [-2.7, 4.97, 24.8], [1.73, 4.95, 24.59], [-1.17, 3.04, 24.11], [1.2, 2.96, 23.24], [-2.41, 4.98, 22.38], [0.73, 4.94, 22.01], [-0.8, 3.17, 21.76], [1.64, 3.03, 20.84], [-1.95, 4.95, 20.06], [2.57, 8.81, 19.94], [-0.24, 3.4, 19.41], [1.99, 3.44, 18.38], [1.88, 6.88, 31.75], [-1.36, 8.8, 31.12], [-2.72, 6.88, 30.99], [-0.11, 6.88, 30.5], [2.34, 3.04, 29.42], [0.92, 8.8, 29.42], [-2.02, 6.88, 28.78], [0.29, 6.88, 28.03], [2.64, 3.03, 27.09], [-0.23, 8.8, 26.65], [-1.68, 6.87, 26.44], [0.75, 6.87, 25.62], [-2.7, 8.81, 24.8], [1.73, 8.79, 24.59], [-1.17, 6.87, 24.11], [1.16, 6.89, 23.3], [-2.37, 8.71, 22.38], [0.58, 8.78, 21.93], [-0.81, 6.82, 21.76], [1.67, 6.86, 20.99], [-1.79, 8.62, 19.99], [-3.35, 6.84, 19.87], [-0.2, 6.51, 19.5], [2.14, 6.77, 18.7]], "relaxed_positions_A": [[2.94, 4.78, 6.65], [-1.47, 8.68, 7.52], [-2.93, 6.75, 8.21], [-1.46, 9.6, 9.79], [-2.94, 5.77, 10.54], [-1.47, 7.65, 11.35], [2.88, 4.76, 12.84], [-1.44, 8.68, 13.6], [-2.88, 6.77, 14.35], [-1.52, 9.66, 15.83], [-2.35, 5.84, 16.57], [-1.63, 8.07, 17.69], [0.0, 4.78, 6.65], [1.47, 2.92, 7.52], [0.01, 0.99, 8.21], [1.47, 3.84, 9.79], [0.0, 0.01, 10.54], [1.47, 1.9, 11.35], [-0.01, 4.82, 12.92], [1.39, 2.86, 13.73], [-0.05, 0.94, 14.46], [1.16, 3.9, 16.19], [5.67, 5.73, 16.76], [-4.27, 7.17, 17.43], [0.0, 10.54, 6.65], [1.47, 8.68, 7.52], [0.01, 6.75, 8.21], [1.47, 9.6, 9.79], [0.0, 5.77, 10.54], [1.47, 7.65, 11.35], [-0.02, 10.59, 12.84], [1.5, 8.71, 13.61], [-0.01, 6.79, 14.51], [-4.22, 4.38, 15.71], [0.25, 6.45, 16.95], [1.59, 8.46, 17.43], [-2.94, 4.78, 6.65], [-1.47, 2.92, 7.52], [2.95, 6.75, 8.21], [-1.46, 3.84, 9.79], [2.94, 5.77, 10.54], [-1.47, 1.9, 11.35], [-2.87, 4.81, 12.84], [-1.5, 2.83, 13.68], [2.88, 6.7, 14.35], [-1.35, 3.64, 16.09], [2.82, 5.64, 16.55], [-1.58, 1.69, 17.82], [-3.95, 4.96, 31.76], [4.56, 6.88, 31.13], [3.2, 4.96, 31.0], [-0.07, 10.72, 30.51], [2.38, 6.88, 29.43], [0.96, 1.12, 29.43], [3.9, 4.96, 28.79], [0.33, 10.72, 28.04], [2.68, 6.87, 27.1], [-0.19, 1.12, 26.66], [4.24, 4.95, 26.45], [0.79, 10.71, 25.63], [3.22, 6.89, 24.81], [-4.11, 6.87, 24.6], [4.75, 4.96, 24.12], [-4.71, 4.99, 23.23], [3.53, 6.93, 22.49], [0.49, 1.12, 21.74], [4.98, 4.86, 21.66], [-4.32, 4.93, 20.87], [4.17, 7.05, 20.25], [2.94, 4.96, 20.06], [-0.27, 10.42, 19.32], [-4.03, 4.89, 18.41], [1.92, 3.04, 31.76], [-1.32, 4.96, 31.13], [-2.67, 3.04, 31.0], [-0.07, 3.04, 30.51], [-3.5, 4.96, 29.43], [0.96, 4.96, 29.43], [-1.98, 3.04, 28.79], [0.33, 3.04, 28.04], [-3.19, 4.95, 27.1], [-0.19, 4.96, 26.66], [-1.64, 3.03, 26.45], [0.79, 3.03, 25.63], [-2.66, 4.97, 24.81], [1.77, 4.95, 24.6], [-1.12, 3.04, 24.12], [1.23, 2.95, 23.24], [-2.37, 4.98, 22.42], [0.73, 4.95, 21.99], [-0.76, 3.15, 21.79], [1.67, 3.05, 20.84], [-1.92, 4.95, 20.13], [2.6, 8.81, 19.91], [-0.22, 3.4, 19.43], [2.01, 3.42, 18.39], [1.92, 6.88, 31.76], [-1.32, 8.8, 31.13], [-2.67, 6.88, 31.0], [-0.07, 6.88, 30.51], [2.38, 3.04, 29.43], [0.96, 8.8, 29.43], [-1.98, 6.88, 28.79], [0.33, 6.88, 28.04], [2.68, 3.03, 27.1], [-0.19, 8.8, 26.66], [-1.64, 6.87, 26.45], [0.79, 6.87, 25.63], [-2.66, 8.81, 24.81], [1.77, 8.79, 24.6], [-1.12, 6.88, 24.12], [1.19, 6.9, 23.3], [-2.34, 8.71, 22.4], [0.6, 8.78, 21.91], [-0.77, 6.83, 21.77], [1.68, 6.85, 20.97], [-1.78, 8.63, 19.98], [-3.32, 6.83, 19.86], [-0.21, 6.52, 19.5], [2.18, 6.73, 18.7]], "largest_force_eV_per_A": 0.016}, "notes_on_the_results": {"warnings": ["Alone, the slab of CoGe has rearranged, moving an atom of Co by 2.8 Å. Its bare levels are that slab's, and the work is measured against it.", "The joined cell is the search's own, and wasn't started again from the lower bare film, so it may not be the lowest. A lower one would have a higher work, and could have another line-up and dipole.", "The comparison with measurements had each search's own bare slabs and joined cell, so it doesn't test a work that is found this way."]}, "run_times": ["structure search with the learned potential PET-MAD and D3 (120 atoms): 270 s on 16 vCPUs (AMD EPYC).", "r²SCAN+rVV10 relaxation of a slab in our DFT code, 7 runs (48 to 120 atoms): 68 to 345 s each on 16 vCPUs (AMD EPYC).", "r²SCAN+rVV10 single point of a slab in our DFT code, 7 runs (48 to 120 atoms): 41 to 373 s each on 16 vCPUs (AMD EPYC, Intel Xeon).", "r²SCAN+rVV10 relaxation of the film that starts from the table's slab in our DFT code (72 atoms): 175 s on 16 vCPUs (Intel Xeon).", "r²SCAN+rVV10 single point of the film that starts from the table's slab in our DFT code (72 atoms): 206 s on 16 vCPUs (Intel Xeon)."]}